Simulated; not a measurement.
{"formula": "Zn(HSO4)2", "space_group": "P2_1/c", "property": "elastic stiffness", "method": {"name": "r²SCAN, from the stresses under strains of about 1% with the atoms relaxed, at 0 K", "program": "dft", "known_error": "In our tests of r²SCAN on semiconductors and insulators without moments, the bulk modulus was typically 6% from the measured one (167 crystals), and the shear modulus 4%, mostly too high (57)."}, "notes": ["The constants are the independent ones, in Voigt's notation, with x along a and y in the plane of a and b.", "The first three moduli are a polycrystal's, as Hill's means of Reuss's and Voigt's bounds, and they give the sound speeds and the Debye temperature. The hydrostatic bulk modulus is a single crystal's, in the limit of zero pressure. The minimum conductivity is Cahill's estimate of what vibrations alone would carry in the same solid fully disordered, at high temperature, and isn't the crystal's.", "An elastically stable crystal can still have unstable vibrations.", "The remaining notes are on the crystal's structure and ground state.", "The gap in r²SCAN is typically 20 to 30% too narrow, by our tests."], "structure": {"cell": {"a": 4.888, "b": 8.324, "c": 8.061, "beta": 117.83}, "sites": [["Zn", "2a", 0, 0, 0], ["H", "4e", 0.4257, 0.018, 0.6481], ["S", "4e", 0.3296, 0.6785, 0.2778], ["O", "4e", 0.0664, 0.6278, 0.3027], ["O", "4e", 0.3029, 0.6522, 0.7208], ["O", "4e", 0.3175, 0.5869, 0.1063], ["O", "4e", 0.3737, 0.1469, 0.0585]], "relaxed_in": "r²SCAN", "starting_structure": "a calculated one from the Materials Project"}, "values": {"bulk_modulus_GPa": 39.7, "shear_modulus_GPa": 22.1, "young_modulus_GPa": 56.0, "poisson_ratio": 0.26, "elastically_stable": true, "elastic_constants_GPa": {"C11": 75.9, "C12": 41.1, "C13": 15.6, "C22": 112, "C23": 29.2, "C33": 43.4, "C44": 21.0, "C55": 16.7, "C66": 30.7, "C15": 3.2, "C25": 2.1, "C35": -2.6, "C46": -0.4}, "density_g_per_cm3": 2.97, "hydrostatic_bulk_modulus_GPa": 34.6, "bulk_modulus_bounds_GPa": [34.6, 44.8], "shear_modulus_bounds_GPa": [20.9, 23.4], "universal_anisotropy_index": 0.88, "bulk_over_shear_modulus": 1.79, "young_moduli_along_x_y_z_GPa": [59.7, 78.8, 34.7], "linear_compressibilities_along_x_y_z_per_TPa": [8.79, 0.58, 19.6], "longitudinal_sound_speed_km_per_s": 4.83, "transverse_sound_speed_km_per_s": 2.73, "mean_sound_speed_km_per_s": 3.04, "debye_temperature_K": 405, "minimum_lattice_thermal_conductivity_W_per_m_K": 1.1}, "ground_state": {"method": "r²SCAN", "program": "dft", "energy_above_hull_meV_per_atom": 0, "magnetic_order": "none"}, "run_times": {"this_property": ["r²SCAN relaxation in a fixed cell for the elastic constants, 9 runs (26 atoms, 72 k-points): from 13 s (7 steps) to 35 s (8 steps) on 16 vCPUs (AMD EPYC), summing to 3.6 min."]}}